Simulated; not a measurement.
{"formula": "Zn2MnTe3", "space_group": "Cc", "property": "electric field gradients and quadrupole couplings", "method": {"name": "r²SCAN+rVV10", "program": "dft", "known_error": "In our tests on 74 crystals, none a known magnet or with a U, 83 quadrupole couplings lay typically 10% from the measured ones, but small ones can be far off, and in four salts with nearly degenerate d orbitals Fe's Mössbauer splittings were mostly 1.6 to 3 times too large."}, "notes": ["The gradients are for atoms at rest. Vzz is the tensor's principal value of largest size. A coupling is the size of eQVzz/h, for the isotope's tabulated quadrupole moment Q (Stone, IAEA, INDC(NDS)-0833, 2021). A site's number counts its element's sites in the structure's order.", "Spin–orbit coupling is left out, which can move the gradients at and beside Te. In our tests it moved some heavy elements' by next to nothing, and Bi's in Bi₂Se₃ by over half.", "The remaining notes are on the crystal's structure and ground state.", "Without a U, the gap in r²SCAN+rVV10 of a compound with moments on an open d shell can be several times too narrow.", "With spin–orbit coupling a gap in r²SCAN+rVV10 is usually too narrow, so it needn't be nearer the real one than the gap without.", "r²SCAN+rVV10 can choose the wrong magnetic order, or give one to a crystal that really has none."], "caution": "Some of these results are doubtful; see the notes after them.", "values": {"sites": {"Zn1": {"Vzz_1e21_V_per_m2": -0.29, "asymmetry": 0.47, "isotope": "67Zn", "quadrupole_coupling_size_MHz": 0.855, "highest_NQR_line_MHz": 0.247}, "Zn2": {"Vzz_1e21_V_per_m2": 0.34, "asymmetry": 0.31, "isotope": "67Zn", "quadrupole_coupling_size_MHz": 1.0, "highest_NQR_line_MHz": 0.295}, "Mn": {"Vzz_1e21_V_per_m2": 0.27, "asymmetry": 0.68, "Vzz_axis": "at 51° to its shortest bond (to Te)", "isotope": "55Mn", "quadrupole_coupling_size_MHz": 2.13, "highest_NQR_line_MHz": 0.595}, "Te1": {"Vzz_1e21_V_per_m2": -9.24, "asymmetry": 0.05}, "Te2": {"Vzz_1e21_V_per_m2": -9.66, "asymmetry": 0.14}, "Te3": {"Vzz_1e21_V_per_m2": -8.9, "asymmetry": 0.97}}}, "structure": {"cell": {"a": 7.538, "b": 13.063, "c": 7.5, "beta": 109.34}, "sites": [["Zn", "4a", 0, 0.0835, 0], ["Zn", "4a", 0.0001, 0.2474, 0.5004], ["Mn", "4a", 0.0005, 0.4164, 0.9994], ["Te", "4a", 0.1189, 0.0822, 0.3727], ["Te", "4a", 0.1285, 0.2463, 0.8737], ["Te", "4a", 0.1296, 0.4122, 0.3808]], "relaxed_in": "r²SCAN+rVV10", "starting_structure": "a calculated one from the Alexandria database"}, "ground_state": {"method": "r²SCAN+rVV10", "program": "dft", "energy_above_hull_meV_per_atom": 17, "magnetic_order": "antiferromagnetic"}, "notes_on_the_results": {"notes": ["By Löwdin's projections, Mn's d orbitals hold 5.37 electrons, and dxy + dx²−y² − (dxz + dyz)/2 − dz² is 0.00, with z along the axis of Vzz. These counts move charge from anions to cations, so they compare only between sites with like neighbours, and to about 0.03 electron. A positive imbalance makes Vzz more positive, but uneven p orbitals, which aren't counted, often outweigh it.", "The gradients are those of the magnetic state, whose order, uneven filling of the orbitals or slight distortion can give a site a gradient or an asymmetry that the structure's symmetry forbids. Where it makes a site's atoms differ, the largest is given. Vzz runs from −0.29 to −0.27 at Zn1 and from +0.32 to +0.34 at Zn2. An NQR line leaves out the hyperfine field of that order, which would split it.", "Where the asymmetry is near 1, Vzz's sign and axis say little.", "The remaining notes are on the crystal's structure and ground state.", "The ground state's band edges weren't searched for again with spin–orbit coupling, so its gap with that may be too wide."]}, "run_times": {"this_property": ["r²SCAN+rVV10 single point with electric field gradients (24 atoms, 75 k-points, spin-polarised): 2.2 min on 16 vCPUs (AMD EPYC).", "r²SCAN+rVV10 single point (24 atoms, 75 k-points, spin-polarised): 2.9 min on 16 vCPUs (AMD EPYC).", "Together these used 81 vCPU-minutes."]}}